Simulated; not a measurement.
{"formula": "LuAlO3", "space_group": "I4/mcm", "property": "electronic permittivity and Born charges", "method": {"name": "HSE06 perturbation theory, with the ions held, on the structure from r²SCAN", "program": "dft", "known_error": "In our tests of HSE06 on 19 crystals without moments, the electronic permittivity was typically 2% from the measured one, and at worst 35% too low."}, "notes": ["The indices and the reflectance, at normal incidence, hold well below the gap and above the vibrations, and the polarisability is by Clausius and Mossotti's relation. A single permittivity is a mean over directions, and the single index and the reflectance follow from the mean electronic permittivity. The principal indices are listed lowest first, and the birefringence is their spread.", "Tensors have x along a and y in the plane of a and b, and a Born tensor is that of the atom at its site's listed position, with a row for each direction of the field. An element's sites are numbered in the structure's order.", "The remaining notes are on the crystal's structure and ground state.", "The gap in r²SCAN is typically 20 to 30% too narrow, by our tests."], "caution": "Some of these results are doubtful; see the notes after them.", "structure": {"cell": {"a": 5.162, "c": 7.357}, "sites": [["Lu", "4b", 0, 0.5, 0.25], ["Al", "4c", 0, 0, 0], ["O", "4a", 0, 0, 0.25], ["O", "8h", 0.1855, 0.6855, 0]], "relaxed_in": "r²SCAN", "starting_structure": "a guess, made by putting other elements into another crystal's structure, and relaxing or resizing it with learned potentials"}, "values": {"electronic_permittivity": 3.85, "refractive_index": 1.96, "principal_refractive_indices": [1.933, 1.933, 2.017], "birefringence": 0.084, "reflectance_below_the_gap": 0.105, "electronic_polarisability_Å3_per_formula_unit": 5.7, "electronic_permittivity_tensor": [[3.74, 0, 0], [0, 3.74, 0], [0, 0, 4.07]], "born_charges_e": [{"site": "Lu", "mean": 3.96, "tensor": [[3.69, 0, 0], [0, 3.69, 0], [0, 0, 4.51]]}, {"site": "Al", "mean": 2.91, "tensor": [[2.92, 0.07, 0], [-0.07, 2.92, 0], [0, 0, 2.89]]}, {"site": "O1", "mean": -2.31, "tensor": [[-2.26, 0, 0], [0, -2.26, 0], [0, 0, -2.42]]}, {"site": "O2", "mean": -2.28, "tensor": [[-2.18, 0.15, 0], [0.15, -2.18, 0], [0, 0, -2.49]]}]}, "measured": ["Measured on LuAlO3 (Pnma): refractive index 1.94 (298 K, Ce-activated)."], "ground_state": {"method": "r²SCAN", "program": "dft", "energy_above_hull_meV_per_atom": 100, "magnetic_order": "none"}, "notes_on_the_results": {"notes": ["The structure's stability wasn't tested in HSE06. In r²SCAN a vibration at Γ is imaginary, at 208i cm⁻¹.", "The remaining notes are on the crystal's structure and ground state.", "Another structure of this formula, one from the Materials Project in space group Pnma, lies 92 meV per atom below the crystal."]}, "run_times": {"this_property": ["HSE06 single point (10 atoms, 3×3×3 k-mesh): 7 s on 16 vCPUs (Intel Xeon).", "HSE06 DFPT permittivity and Born charges with their ground state (10 atoms, 3×3×3 k-mesh, further k-points of its own for the field's response): 11 s on 16 vCPUs (AMD EPYC).", "Together these used 4.8 vCPU-minutes."]}}